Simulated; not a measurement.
{"property": "hyperfine couplings of a paramagnetic defect, as ESR and ENDOR would see them", "host": "4H-SiC", "formula": "SiC", "defect": "Cl on a site of C next to a vacancy of Si", "symbol": "Cl_C–v_Si", "charge": 1, "spin_S": "1", "lies_on": "the hexagonal site of Si and the quasi-cubic site of C", "method": "Every coupling is calculated by DFT, and not measured, in the plane-wave PAW program VASP 6.6.1 (a patched build), with the tensors as in Szász, Hornos, Marsman and Gali (Phys. Rev. B 88, 075202). Each is under its method's name: the screened hybrid HSE06; DD-PBE0, an unscreened hybrid with a share of 1/ε∞ = 0.151 of exact exchange (with ε∞ from r²SCAN in our DFT code); the meta-GGA r²SCAN; or the GGA PBEsol. With less exact exchange a trapped carrier tends to spread further. The cell has 160 sites, on r²SCAN's lattice from our DFT code, with the Γ point alone, a cutoff of 400 eV and the PAW files C, Cl_GW and Si_GW. The starting structure and the spin came from an earlier search over sites, shapes and spins, in r²SCAN and HSE06 in our DFT code. HSE06 relaxed it at that spin, aiming at forces under 0.05 eV/Å. Each method was then made self-consistent at that one structure and spin, from HSE06's orbitals. To show the one k-point's error, which is probably smaller in the hybrids, PBEsol was also run on a 2×2×2 Monkhorst–Pack mesh. The contact term includes VASP's perturbative term for the core's polarisation at C, which VASP finds with a GGA's potential in every method. It leaves out the frozen core's polarisation at Cl and Si. The calculation is scalar-relativistic, with no spin–orbit coupling, and so has no g shift and no orbital term. It has no vibrations either. Nuclear spins, moments and abundances are from EasySpin's table, after Stone (IAEA INDC(NDS)-0658 and 0650).", "lab_check": "For nuclei other than transition-metal guests' own, the method passed its check against 73 measured couplings of 45 centres: HSE06's median error in a coupling's size was 7%, with 65 within 30%. DD-PBE0's was 7%, r²SCAN's 10% and PBEsol's 19%. HSE06's median error in 16 measured quadrupole couplings' sizes was 8%, and 58 of 71 centres had the point group of their source's model. Signs weren't checked, and many of the measured values were read from abstracts or from others' tables. Another 8 measured centres have no finished calculation.", "known_error": "In tests in HSE06 on a few centres, the largest coupling of the atom with the most spin changed by up to 7% in a cell twice as large (5 centres, in SiC, AlN, Si₃N₄ and HfO₂), by up to 3% with a higher cutoff and finer grids (9 centres), and by under 1% when relaxed further (10). In the first two of those tests, weaker couplings changed by up to 11% and 6%. All of those were at the Γ point. For five more centres in smaller cells of InGaZnO₄, In₂O₃ and ZnO, three of them at a mean-value point, the higher cutoff and finer grids changed none by over 4%. In narrower gaps the spin reaches further, and the errors are larger: for Se⁺ in Si, in PBEsol, 512 sites on a mesh changed the nearest Si's coupling by about 20%, and a weaker one by over a factor of two. Each PAW file was tested on a few small radicals or free ions, against all-electron X2C in PySCF in the same functional, with the coupling's operator by our own code. Each isotope below has VASP's error in a for the worst test with s-like spin, and for the worst with pure p or d spin, whose a comes from polarisation alone, where there was such a test. Those errors are percentages of the all-electron HSE06 value, and a positive one lies on the side away from zero. With p or d spin, much of r²SCAN's and PBEsol's difference from HSE06 in a is this error in the core's treatment, so b and the atoms' spins compare the functionals more fairly. The field gradients weren't tested in that way. Quadrupole couplings of B, Zn, Ga, Ge and In may be somewhat off. Searching 61 defects again, with three times the random moves, found a lower state at 7 of their 183 stable charges (4%).", "definitions": "Couplings are for H = S·A·I, with the state's whole spin S, and include the sign of the isotope's magnetic moment. The isotropic part a is the contact term. The axial part b is half of the dipolar principal value of largest size, so an axial tensor has a + 2b along its axis and a − b across it. At g = 2, 28.0 MHz splits a line by 1 mT. Vzz is the electric field gradient's principal value of largest size, and η is |Vxx − Vyy|/|Vzz|. In the methods other than HSE06, b and Vzz are from the principal values whose axes lie nearest to HSE06's. An atom's spin is the net spin, in electrons, of all the space that is nearer to it than to any other atom, so a vacancy's is shared among its neighbours. The parts by angular momentum are those within its PAW sphere, which misses much of a diffuse orbital and can take in some of a neighbour's. Places are in Å from the defect's middle. They and the axes are in the Cartesian frame of the primitive cell below. A small v is a vacancy.", "notes": ["Another state, with Sz = 0, was relaxed too, and in HSE06 lies 0.08 eV above this one. That one has opposed spins, and so is a mixture of spin states, whose own energies usually lie further apart."], "structure_in_HSE06": {"in_words": "One Cl lies on a 4-fold site of C, with 3 Si at 2.26 to 2.29 Å. A 4-fold site of Si is empty, 1.69 Å from the Cl.", "atoms_as_element_x_y_z_spin": ["Cl -0.68 0.39 -0.30 0.02", "C 0.68 -0.39 2.33 0.44", "C 2.36 0.57 -0.38 0.57", "C 0.68 -2.33 -0.39 0.57", "Si -2.62 -0.54 0.40 0.00", "Si -0.84 2.54 0.40 0.00", "Si -0.85 0.49 -2.58 0.00"]}, "spin_on_all_atoms_by_element": {"HSE06": {"C": 1.88, "Cl": 0.02, "Si": 0.1}, "DD-PBE0": {"C": 1.86, "Cl": 0.02, "Si": 0.12}, "r²SCAN": {"C": 1.9, "Cl": 0.02, "Si": 0.08}, "PBEsol": {"C": 1.8, "Cl": 0.03, "Si": 0.17}, "PBEsol on the mesh": {"C": 1.8, "Cl": 0.03, "Si": 0.17}}, "isotopes": {"³⁵Cl": {"I": "3/2", "γ/2π_MHz/T": 4.177, "Q_barn": -0.0817, "natural_abundance_percent": 75.78, "tests_on_radicals": {"with s-like spin": {"all_electron_a_in_HSE06_MHz": 75.1, "VASP's_error_percent": {"HSE06": 2, "r²SCAN": -10, "PBEsol": 9}}, "with pure p spin": {"all_electron_a_in_HSE06_MHz": -17.0, "VASP's_error_percent": {"HSE06": -28, "r²SCAN": 82, "PBEsol": -97}}, "VASP's_error_in_b_in_HSE06_percent": 0}}, "¹³C": {"I": "1/2", "γ/2π_MHz/T": 10.708, "natural_abundance_percent": 1.07, "tests_on_radicals": {"with s-like spin": {"all_electron_a_in_HSE06_MHz": 288, "VASP's_error_percent": {"HSE06": 1, "r²SCAN": 9, "PBEsol": 5}}, "with pure p spin": {"all_electron_a_in_HSE06_MHz": 83.2, "VASP's_error_percent": {"HSE06": 5, "r²SCAN": 40, "PBEsol": 19}}, "VASP's_error_in_b_in_HSE06_percent": 3}}, "²⁹Si": {"I": "1/2", "γ/2π_MHz/T": -8.465, "natural_abundance_percent": 4.6832, "tests_on_radicals": {"with s-like spin": {"all_electron_a_in_HSE06_MHz": -416, "VASP's_error_percent": {"HSE06": 1, "r²SCAN": -5, "PBEsol": 2}}, "with pure p spin": {"all_electron_a_in_HSE06_MHz": -145, "VASP's_error_percent": {"HSE06": 3, "r²SCAN": -15, "PBEsol": 8}}, "VASP's_error_in_b_in_HSE06_percent": -1}}}, "about_the_shells": "No symmetry was imposed on the runs. The approximate point group has those of the crystal's operations that keep the nearby atoms within 0.07 Å (0.2 Å in a flexible network, if its bonds match), and the main spins and their couplings within 15%, in HSE06 or on a mesh if one was run. Spins and tensors are averaged over it, since the supercell and its k-point often have less symmetry than the defect. Where they split like nuclei by more than that, the group found is too low. A shell is the nuclei of one element that lie about as far from the defect's middle and whose principal values match within about 5% of the largest, by symmetry or by chance. Its values are their mean, and its place, neighbours and axis are those of one of them. Only the defect's own atoms, those with the most spin and the most strongly coupled are given, and none that lies nearly as close to the defect's image in the next cell. The values are for one frozen structure, whose spin can be gathered on fewer atoms than ESR finds. A real centre that hops or tunnels between like distortions shows their average, and one on another of the host's sites may differ.", "approximate_point_group": "Cs", "shells": [{"nucleus": "³⁵Cl", "count": 1, "role": "the defect's own", "place_Å": "-0.68 0.39 -0.30", "from_the_nearest_atom_with_the_most_spin_Å": 3.05, "neighbours": "3 Si at 2.26 to 2.29 Å", "spin_on_each_atom": {"HSE06": 0.021, "DD-PBE0": 0.022, "r²SCAN": 0.021, "PBEsol": 0.027, "PBEsol on the mesh": 0.027}, "spin_in_its_sphere_in_HSE06": {"s": -0.002, "p": 0.003, "d": 0.005}, "isotropic_a_MHz": {"HSE06": -9.6, "DD-PBE0": -8.25, "r²SCAN": -6.69, "PBEsol": -5.7, "PBEsol on the mesh": -6.22}, "axial_b_MHz": {"HSE06": -0.14, "DD-PBE0": -0.15, "r²SCAN": -0.19, "PBEsol": -0.17, "PBEsol on the mesh": -0.08}, "principal_values_in_HSE06_MHz": [-9.89, -9.53, -9.38], "axis_of_b_in_HSE06": "-0.06 0.04 1.00", "quadrupole_coupling_eQVzz/h_MHz": {"HSE06": 20.7, "DD-PBE0": 20.6, "r²SCAN": 20.2, "PBEsol": 20.2, "PBEsol on the mesh": 19.4}, "η_in_HSE06": 0.03}, {"nucleus": "¹³C", "count": 2, "role": "the one with the most spin in HSE06", "place_Å": "2.36 0.57 -0.38", "neighbours": "3 Si at 1.83 to 1.84 Å", "spin_on_each_atom": {"HSE06": 0.568, "DD-PBE0": 0.546, "r²SCAN": 0.564, "PBEsol": 0.494, "PBEsol on the mesh": 0.49}, "spin_in_its_sphere_in_HSE06": {"s": 0.025, "p": 0.284}, "isotropic_a_MHz": {"HSE06": 58.9, "DD-PBE0": 53.4, "r²SCAN": 76.1, "PBEsol": 44.4, "PBEsol on the mesh": 44.0}, "core's_part_of_a_in_HSE06_MHz": -28.4, "axial_b_MHz": {"HSE06": 24.8, "DD-PBE0": 24.0, "r²SCAN": 25.4, "PBEsol": 21.2, "PBEsol on the mesh": 21.0}, "principal_values_in_HSE06_MHz": [109, 34.4, 33.8], "axis_of_b_in_HSE06": "0.80 0.50 -0.34"}, {"nucleus": "¹³C", "count": 1, "place_Å": "0.68 -0.39 2.33", "from_the_nearest_atom_with_the_most_spin_Å": 3.33, "neighbours": "3 Si at 1.82 to 1.83 Å", "spin_on_each_atom": {"HSE06": 0.44, "DD-PBE0": 0.438, "r²SCAN": 0.433, "PBEsol": 0.418, "PBEsol on the mesh": 0.433}, "spin_in_its_sphere_in_HSE06": {"s": 0.023, "p": 0.222}, "isotropic_a_MHz": {"HSE06": 56.4, "DD-PBE0": 51.8, "r²SCAN": 66.1, "PBEsol": 44.7, "PBEsol on the mesh": 47.5}, "core's_part_of_a_in_HSE06_MHz": -21.8, "axial_b_MHz": {"HSE06": 19.1, "DD-PBE0": 19.0, "r²SCAN": 19.4, "PBEsol": 17.6, "PBEsol on the mesh": 18.3}, "principal_values_in_HSE06_MHz": [94.7, 37.8, 36.7], "axis_of_b_in_HSE06": "-0.06 0.03 1.00"}, {"nucleus": "²⁹Si", "count": 2, "place_Å": "3.75 -0.40 0.31", "from_the_nearest_atom_with_the_most_spin_Å": 1.83, "neighbours": "4 C at 1.83 to 1.91 Å", "spin_on_each_atom": {"HSE06": 0.001, "DD-PBE0": 0.003, "r²SCAN": -0.001, "PBEsol": 0.007, "PBEsol on the mesh": 0.007}, "spin_in_its_sphere_in_HSE06": {"s": -0.003, "p": -0.007, "d": 0.007}, "isotropic_a_MHz": {"HSE06": 13.8, "DD-PBE0": 12.5, "r²SCAN": 13.4, "PBEsol": 10.1, "PBEsol on the mesh": 9.82}, "axial_b_MHz": {"HSE06": -0.11, "DD-PBE0": -0.07, "r²SCAN": -0.12, "PBEsol": -0.01, "PBEsol on the mesh": 0.0}, "principal_values_in_HSE06_MHz": [14.0, 13.8, 13.6], "axis_of_b_in_HSE06": "0.13 0.33 0.93"}, {"nucleus": "²⁹Si", "count": 4, "place_Å": "2.23 2.26 0.32", "from_the_nearest_atom_with_the_most_spin_Å": 1.83, "neighbours": "4 C at 1.83 to 1.91 Å", "spin_on_each_atom": {"HSE06": 0.01, "DD-PBE0": 0.011, "r²SCAN": 0.007, "PBEsol": 0.014, "PBEsol on the mesh": 0.014}, "spin_in_its_sphere_in_HSE06": {"s": -0.003, "p": -0.005, "d": 0.009}, "isotropic_a_MHz": {"HSE06": 11.8, "DD-PBE0": 10.5, "r²SCAN": 11.4, "PBEsol": 8.16, "PBEsol on the mesh": 8.18}, "axial_b_MHz": {"HSE06": -0.5, "DD-PBE0": -0.5, "r²SCAN": -0.47, "PBEsol": -0.45, "PBEsol on the mesh": -0.45}, "principal_values_in_HSE06_MHz": [12.7, 11.9, 10.8]}, {"nucleus": "²⁹Si", "count": 1, "place_Å": "-0.84 0.49 2.82", "from_the_nearest_atom_with_the_most_spin_Å": 4.52, "neighbours": "4 C at 1.82 to 1.91 Å", "spin_on_each_atom": {"HSE06": 0.015, "DD-PBE0": 0.016, "r²SCAN": 0.013, "PBEsol": 0.019, "PBEsol on the mesh": 0.019}, "spin_in_its_sphere_in_HSE06": {"s": -0.002, "p": -0.002, "d": 0.009}, "isotropic_a_MHz": {"HSE06": 10.3, "DD-PBE0": 9.41, "r²SCAN": 9.69, "PBEsol": 7.85, "PBEsol on the mesh": 8.31}, "axial_b_MHz": {"HSE06": -0.8, "DD-PBE0": -0.81, "r²SCAN": -0.79, "PBEsol": -0.76, "PBEsol on the mesh": -0.84}, "principal_values_in_HSE06_MHz": [11.4, 10.7, 8.65], "axis_of_b_in_HSE06": "0.85 -0.49 0.19"}, {"nucleus": "¹³C", "count": 2, "place_Å": "0.69 -3.95 -2.86", "from_the_nearest_atom_with_the_most_spin_Å": 2.96, "neighbours": "4 Si at 1.88 to 1.89 Å", "spin_on_each_atom": {"HSE06": 0.03, "DD-PBE0": 0.031, "r²SCAN": 0.032, "PBEsol": 0.033, "PBEsol on the mesh": 0.036}, "spin_in_its_sphere_in_HSE06": {"s": 0.003, "p": 0.017}, "isotropic_a_MHz": {"HSE06": 7.22, "DD-PBE0": 6.83, "r²SCAN": 8.12, "PBEsol": 6.17, "PBEsol on the mesh": 6.25}, "core's_part_of_a_in_HSE06_MHz": -1.57, "axial_b_MHz": {"HSE06": 1.66, "DD-PBE0": 1.69, "r²SCAN": 1.76, "PBEsol": 1.75, "PBEsol on the mesh": 1.9}, "principal_values_in_HSE06_MHz": [10.5, 5.59, 5.52], "axis_of_b_in_HSE06": "0.00 0.81 0.59"}, {"nucleus": "²⁹Si", "count": 2, "place_Å": "2.21 0.49 2.80", "from_the_nearest_atom_with_the_most_spin_Å": 3.18, "neighbours": "4 C at 1.83 to 1.91 Å", "spin_on_each_atom": {"HSE06": 0.003, "DD-PBE0": 0.005, "r²SCAN": 0.001, "PBEsol": 0.009, "PBEsol on the mesh": 0.009}, "spin_in_its_sphere_in_HSE06": {"s": -0.002, "p": -0.005, "d": 0.006}, "isotropic_a_MHz": {"HSE06": 10.2, "DD-PBE0": 9.31, "r²SCAN": 9.58, "PBEsol": 8.01, "PBEsol on the mesh": 8.09}, "axial_b_MHz": {"HSE06": -0.22, "DD-PBE0": -0.24, "r²SCAN": -0.22, "PBEsol": -0.24, "PBEsol on the mesh": -0.26}, "principal_values_in_HSE06_MHz": [10.5, 10.3, 9.71], "axis_of_b_in_HSE06": "0.92 0.31 -0.23"}], "zero_field_splitting": {"about": "It's for H = D(Sz² − S(S+1)/3) + E(Sx² − Sy²), and has only the electrons' magnetic dipole interaction, in one spin-polarised determinant. That leaves out spin–orbit coupling, which matters beside heavier atoms, or where two spins share one atom or a diatomic. It isn't corrected for spin contamination, which can change it by tens of per cent. A D or an E under about 150 MHz can be wholly the supercell's, and where E is near D/3, D's sign means little. Unless symmetry makes it zero, a small E beside a large D is rough, and is given only as a bound. It missed its check against 8 measured centres in diamond, SiC and h-BN: HSE06's median error in D's size was 42%, with 6 too large, and PBEsol's was 23%.", "D_MHz": {"HSE06": 1861, "DD-PBE0": 1763, "r²SCAN": 1942, "PBEsol": 1634}, "axis_in_HSE06": "0.79 -0.46 0.41"}, "agreement_between_methods": {"about": "Each is against HSE06. The overlap is 1 − Σ|s − s′|/Σ(|s| + |s′|) over all atoms, and is 1 where their spins are the same. The counts and the mean are over the shells above that have a principal value of 5 MHz or more in HSE06, and the mean is of the changes' sizes, in the principal value whose axis lies nearest to that of HSE06's largest.", "DD-PBE0": {"overlap_of_the_atoms'_spins": 0.98, "shells_with_the_same_sign_of_a": "8 of 8", "same_strongest_shell": true, "mean_change_in_the_largest_principal_value_percent": 8}, "r²SCAN": {"overlap_of_the_atoms'_spins": 0.98, "shells_with_the_same_sign_of_a": "8 of 8", "same_strongest_shell": true, "mean_change_in_the_largest_principal_value_percent": 11}, "PBEsol": {"overlap_of_the_atoms'_spins": 0.92, "shells_with_the_same_sign_of_a": "8 of 8", "same_strongest_shell": true, "mean_change_in_the_largest_principal_value_percent": 24}}, "host_crystal": {"space_group": "P6_3mc", "primitive_cell_Å": ["3.0779 0.0000 0.0000", "-1.5390 2.6655 0.0000", "0.0000 0.0000 10.0772"], "supercell_matrix": [[0, 4, 0], [2, -1, -1], [-5, -2, 0]], "nearest_image_Å": 12.3}, "run_times": ["a rough start in PBEsol or PBEsol+U, an HSE06 relaxation, and the couplings in HSE06 and then in the three other methods, and in PBEsol on a mesh, in VASP (159 atoms): 5,648 s on 16 vCPUs (AMD EPYC).", "a rough start in PBEsol or PBEsol+U and an HSE06 relaxation of the other state, in VASP (159 atoms): 1,394 s on 16 vCPUs (AMD EPYC)."]}